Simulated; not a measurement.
{"material": "amorphous Sr₀.₈Al₀.₂O₀.₆₇N₀.₂₉ on GaAs", "family": "amorphous insulators on silicon, germanium and other cubic channels", "design": {"channel": "GaAs", "host": "Sr", "guest": "Al", "share": 0.2, "nitrogen": 0.3}, "what": "band alignment of amorphous Sr₀.₈Al₀.₂O₀.₆₇N₀.₂₉ and GaAs(001), as the mean of 10 stacks", "method": "A stack is periodic, with two abrupt interfaces on GaAs(001), and has no native oxide, interlayer, hydrogen or fixed charge. Both of the channel's faces end in Ga. The insulator has just enough extra anions to take the electrons of the faces' cut bonds. The insulator was melted and quenched between the faces by the learned potential PET-MAD, with every mass set to 25 u, under restraints that keep the channel whole, its back bonds free of anions, the anions apart and the film unpolarised. Then r²SCAN relaxed it for up to about eight steps at one k-point, with the channel's inner planes held, and lined up the two sides by the potentials at their atoms. The insulator's edges are medians over 5 cells of the glass alone, which PET-MAD quenched and r²SCAN relaxed. They are from PBE0 with 1/ε∞ of exact exchange, in one snapshot of PET-MAD's zero-point and 300 K vibrations. The channel's edges are HSE06's at r²SCAN's lattice, with the valence edge raised as spin–orbit coupling raises r²SCAN's. The code is our DFT code, but for the channel's lattice and spin–orbit shift and the glass's ε∞, which are VASP's. The optical permittivity is from r²SCAN in VASP.", "check_against_measurements": {"summary": "This method failed its check, against internal photoemission from one group on 12 channels and photoemission from seven groups on silicon. Between channels, a change in the insulator's conduction edge over the channel's valence edge was 0.68 eV off (root mean square), where 0.5 was allowed and predicting no change gives 0.70. A change of insulator was 0.69 eV off for electrons, against 0.64, and 0.87 for holes, against 0.92. Without silica, both were about twice as far off as predicting no change. Against internal photoemission, the conduction edges of insulators other than silica lay 0.5 eV too low on silicon, on average, and 0.5 eV too high on germanium. Barriers for holes were 0.7 eV too high on average, and Al₂O₃'s and HfO₂'s on silicon 0.9 to 2.3 eV too high. Nine of the alloy channels weren't compared, SiGe among them. The channel's gap, which the barrier for electrons subtracts, is unchecked, as are the density, the permittivity and the bonds.", "properties": {}}, "caveats": ["The potential feels no long-range field, and it sets where the ions near the interface end up, and so the interface's dipole. Melting eight pairs again in r²SCAN moved their mean barriers by up to 0.7 eV, and the standard errors leave that out.", "A stack has a gap if r²SCAN gives it over 0.3 eV at its one k-point. The others are averaged in, and the mean is unsound if they are the majority.", "By our own rule, a cell is partly crystallised if its cations' strongest Bragg peak is over half a perfect crystal's. Glassy ones have 0.15 to 0.4 of it, and some lie between.", "The hybrid's gaps of these glasses can miss those of real films by about 2 eV either way. Silica's is 9.9 eV against a measured 8.9 (Afanas'ev and Stesmans, 2000)."], "percent_of_stacks_with_a_gap": 10.0, "channel_gap_ev": 1.231, "values": {"electron_barrier_ev": null, "hole_barrier_ev": null, "insulator_gap_ev": 2.841}, "standard_errors_of_sampling": {"electron_barrier_ev": 0.222, "hole_barrier_ev": 0.198, "insulator_gap_ev": 0.133}, "standard_deviation_between_stacks_ev": 0.387, "with_the_glass_edges_from": {"r2scan": {"electron_barrier_ev": null, "hole_barrier_ev": null}, "hse06": {"electron_barrier_ev": null, "hole_barrier_ev": null}, "dielectric_dependent_pbe0_at_rest": {"electron_barrier_ev": null, "hole_barrier_ev": null}}, "partly_crystallised_but_counted_with_the_rest": {"stacks": "0 of 10", "cells_of_the_glass": "0 of 5"}, "definitions": "The barrier for holes is the channel's valence edge less the insulator's, and that for electrons is the insulator's conduction edge less the channel's. By our own rule, the glass's valence edge passes over one filled level for every 20 anions, which in oxides usually puts it 0.2 to 0.7 eV under the highest, and with nitrogen can put it further. Its conduction edge passes over up to as many empty levels that are spread over fewer than ten atoms.", "notes_on_the_results": {"why_null": "Most of this design's stacks have no gap, so charge can cross their interfaces and pin the line-up. The mean barriers are left null, as are those of each stack with no gap."}, "run_times": ["r²SCAN and HSE06 on the channel's crystal in our DFT code (8 atoms): 46 s on 16 vCPUs (Intel Xeon).", "melt, quench and vibrations of the glass with PET-MAD, 6 runs (108 atoms): 1,659 to 2,059 s each on 4 vCPUs (AMD EPYC).", "r²SCAN relaxation of the glass in our DFT code, 5 runs (108 atoms): 147 to 1,600 s each on 16 vCPUs (AMD EPYC, Intel Xeon).", "levels of the glass in our DFT code, once with HSE06 and twice with dielectric-dependent PBE0, 5 runs (108 atoms): 513 to 756 s each on 16 vCPUs (Intel Xeon).", "r²SCAN relaxation of the glass in our DFT code, with no result: 1,129 s on 16 vCPUs (Intel Xeon).", "melt and quench of the insulator on the channel with PET-MAD, 10 runs (235 atoms): 746 to 1,341 s each on 16 vCPUs (AMD EPYC, Intel Xeon).", "r²SCAN relaxation of the stack in our DFT code, 10 runs (235 atoms): 489 to 1,813 s each on 16 vCPUs (AMD EPYC, Intel Xeon)."]}